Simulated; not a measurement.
{"formula": "Hf2IrAu", "space_group": "P4/mmm", "property": "plasma frequency and Fermi velocity", "method": {"name": "r²SCAN", "program": "The DFT code and BoltzTraP2 26.3.1", "known_error": "In our tests on 28 metals, its plasma frequencies missed the measured ones by 13% in the median and were mostly too high, most of all in the magnets Fe and FeSn, at 1.7 and 2.6 times the measured."}, "notes": ["BoltzTraP2 interpolated the bands from 252 irreducible k-points. The sums over the Fermi surface are at 300 K, without spin–orbit coupling. The plasma frequency is Drude's, unscreened. All electrons are taken to have one mean free path λ, which isn't calculated. Correlations that make electrons heavier are left out."], "values": {"plasma_frequency_eV": 5.56, "rms_fermi_velocity_1e5_m_per_s": 5.62, "resistivity_times_mean_free_path_1e-16_ohm_m2": 9.27, "lowest_plasma_frequency_eV": 2.78, "highest_plasma_frequency_eV": 6.52, "resistivity_times_mean_free_path_along_best_axis_1e-16_ohm_m2": 6.89, "resistivity_times_mean_free_path_along_worst_axis_1e-16_ohm_m2": 29.8}, "structure": {"cell": {"a": 3.214, "c": 7.119}, "sites": [["Hf", "2g", 0, 0, 0.2345], ["Ir", "1c", 0.5, 0.5, 0], ["Au", "1d", 0.5, 0.5, 0.5]], "relaxed_in": "r²SCAN", "starting_structure": "a calculated one from the Alexandria database"}, "ground_state": {"method": "r²SCAN", "program": "dft", "energy_above_hull_meV_per_atom": 115, "magnetic_order": "none"}, "notes_on_the_results": {"notes": ["The plasma frequency is 6.52 eV in the ab plane and 2.78 along c, with a root mean square of 5.56. On their own k-mesh, these sums have 0.69 states per eV and atom at the Fermi level.", "The resistivity times λ is 6.89 × 10⁻¹⁶ Ω m² in the ab plane and 29.8 along c, with a harmonic mean of 9.27."]}, "run_times": {"this_property": ["r²SCAN single point with band energies, 3 runs (4 atoms, 576 k-points): from 12 s (bands at 105 k-points) to 32 s (bands at 320 k-points) on 4 vCPUs (Intel Xeon), summing to 59 s.", "BoltzTraP2, band interpolation and Boltzmann transport, 2 runs (4 atoms, 5 bands): 8 s (105 irreducible k-points) and 8 s (252 irreducible k-points) on 4 vCPUs (AMD EPYC).", "Together these used 5.0 vCPU-minutes."]}}